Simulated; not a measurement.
{"formula": "Cs2KPaS4", "space_group": "P2/m", "property": "band gap", "method": {"name": "HSE06, without phonons or spin–orbit coupling, but for the values that name the coupling", "program": "dft", "known_error": "In our three tests on gaps that end in an empty f level, HSE06 without spin–orbit coupling lay 0 to 1.1 eV above the measured optical gap."}, "notes": ["The change that spin–orbit coupling makes to the gap is from HSE06 made self-consistent with it.", "Coordinates of k are in the reciprocal axes of the conventional cell.", "The remaining notes are on the crystal's structure and ground state.", "Few compounds of Pa have been made, so a missing competing phase is likelier than usual."], "values": {"band_gap_eV": 2.73, "gap_type": "indirect", "valence_top_at": "zone-boundary point k = (0.5, 0, −0.5)", "conduction_bottom_at": "zone-boundary point k = (0.5, 0.5, 0)", "least_direct_gap_eV": 2.92, "least_direct_gap_at": "zone-boundary point k = (0.5, 0.5, 0)", "band_gap_with_spin_orbit_eV": 2.52, "least_direct_gap_with_spin_orbit_eV": 2.72}, "structure": {"cell": {"a": 7.636, "b": 4.221, "c": 8.289, "beta": 107.1}, "sites": [["Cs", "1a", 0, 0, 0], ["Cs", "1e", 0.5, 0.5, 0], ["K", "1f", 0, 0.5, 0.5], ["Pa", "1g", 0.5, 0, 0.5], ["S", "2m", 0.2877, 0, 0.6868], ["S", "2n", 0.3057, 0.5, 0.3176]], "relaxed_in": "r²SCAN+rVV10", "starting_structure": "a calculated one from the Alexandria database"}, "ground_state": {"method": "r²SCAN+rVV10", "program": "dft", "energy_above_hull_meV_per_atom": 0, "band_gap_eV": 1.8, "band_gap_with_spin_orbit_eV": 1.55, "magnetic_order": "none"}, "run_times": {"this_property": ["HSE06 single point with band energies, 2 runs (8 atoms): 69 s (18 k-points, bands at 2 k-points) and 80 s (48 k-points, bands at 6 k-points) on 16 vCPUs (Intel Xeon).", "HSE06+SOC single point with band energies (8 atoms, 18 k-points, bands at 2 k-points): 93 s on 16 vCPUs (AMD EPYC).", "Together these used 65 vCPU-minutes."]}}